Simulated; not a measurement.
{"fragment": "ZnF2", "formula": "ZnF2", "face": "Ru(0001)", "about": "Part of a network of reactions for the thermal atomic layer deposition of Ru on itself. The slab was cut from the crystal at rev-vdW-DF2's lattice (a = 2.711, c = 4.276 Å), and is 6.4 Å thick, with its lowest 50% of atoms held. In rev-vdW-DF2's tests of this slab with Cl, CO and an adatom, a finer k-mesh than the energies' moved an energy of adsorption by up to 0.01 eV (0.5%), a wider cell (where the site was the same) by 0.01 eV (0.6%), and more held layers by 0.07 eV (3.3%), where the percentages are of those energies' mean size.", "method": "Plane-wave PAW DFT. rev-vdW-DF2 made the structures and vibrations, from starts that learned potentials proposed, and r²SCAN+rVV10, optB88-vdW and RPBE are single points on those structures. optB88-vdW is close kin to rev-vdW-DF2, so their agreement shows little, and RPBE has no dispersion, so it binds large fragments too weakly. A star marks what is adsorbed. Each fragment is alone in its cell on a clean face, where a film that grows is crowded and rough. Energies are electronic, with no zero-point energy unless they say so. The slab is Ru64, with its lowest 32 atoms held, in a cell of 1.02 nm² by 22.5 Å, with a dipole correction. Its k-mesh is 2×2 shifted for structures and 3×3 shifted for energies, which are extrapolated from a Gaussian smearing of 0.2 eV. Each energy had a search for lower electronic states. rev-vdW-DF2's also tested for a magnet, and the other methods have spin only where it found one. Free molecules and solids were relaxed in rev-vdW-DF2 too, in cells and meshes of their own, and each method has one cutoff for them and the slab. Atoms count as bonded within 1.22 times the sum of their covalent radii plus 0.1 Å, and hollows of different stacking aren't told apart. Wavenumbers are with the slab held still, so by the reduced mass the stretch of a bond to one of its atoms is too low, by up to about half where that atom is much the lighter.", "search": "The learned potential PET-MAD relaxed 112 starts, which were made by docking it at random sites. It then tried 64 changes to the lowest. Another learned potential relaxed 144 more starts. DFT relaxed 5 of the proposed structures.", "known_errors": ["Against 9 binding energies of H, O and small molecules on Ru, Rh and Ir, derived from measurements, the mean absolute error was 0.33 eV (29% of the mean size) in rev-vdW-DF2, 0.49 (43%) in r²SCAN+rVV10, 0.33 (29%) in optB88-vdW and 0.29 (25%) in RPBE. In rev-vdW-DF2, all of them were too strong. RPBE's error is mostly that of NH₃ and two alkanes, which it binds too weakly or not at all. In rev-vdW-DF2, 7 differences between them of over 0.2 eV (0.61 on average) were 25% off, and 100% had the right sign. So rev-vdW-DF2 missed our pass mark (0.2 eV and 25%, with differences under 50% off and 85% right in sign). Trends between faces are barely tested. No measured case had a halogen, a precursor or a large ligand, or was on Mo or a compound.", "In all 26 whole reactions that were checked against tabulated enthalpies (of metal halides, carbonyls and RuO₄), all four methods put the way from the gaseous precursor to the film too far uphill, by a mean 1.6 to 1.9 eV a molecule (47% to 57% of the mean size). Their spread doesn't show this error, and how it's shared among the steps is unknown.", "A random 75 early fragments were searched again, about three times as hard and from another seed. In rev-vdW-DF2 that found a state over 0.1 eV lower (3% of a mean formation energy) in 6 of them, by at most 0.8 eV. The larger ones among them had had about 50 to 65 starts on PET-MAD, where later ones have 112."], "first_starts_that_became_something_else_on_PET-MAD": {"ZnF* + F*": 9}, "adsorption_energy_eV": {"reaction": "ZnF2(g) → ZnF2*", "rev-vdW-DF2": -1.83, "r²SCAN+rVV10": -2.29, "optB88-vdW": -1.88, "RPBE": -0.94, "range": "1.35 eV, 78% of their mean size (0.46 eV without RPBE)", "signs": "agree"}, "formation_energy_eV": {"reaction": "Zn(solid) + 2 HF(g) → ZnF2* + H2(g)", "rev-vdW-DF2": -1.41, "r²SCAN+rVV10": -1.71, "optB88-vdW": -1.57, "RPBE": -0.78, "range": "0.93 eV, 68% of their mean size (0.30 eV without RPBE)", "signs": "agree"}, "desorption": {"about": "Whole, by detailed balance with an ideal gas, assuming that every collision sticks with no barrier, on 15 sites a nm². It may react sooner. The adsorbate's atoms vibrate harmonically on a rigid slab, with imaginary modes and those under 50 cm⁻¹ raised to that, which understates the entropy of what is loosely bound.", "°C": [200, 300, 400], "rev-vdW-DF2_zero_point_change_on_adsorbing_eV": 0.0, "free_energy_of_adsorption_at_10_Pa_eV": {"rev-vdW-DF2": [-0.68, -0.45, -0.22], "r²SCAN+rVV10": [-1.14, -0.91, -0.68], "optB88-vdW": [-0.73, -0.5, -0.27], "RPBE": [0.2, 0.44, 0.66]}, "log10_rate_constant_per_s": {"rev-vdW-DF2": [-3.3, -0.1, 2.2], "r²SCAN+rVV10": [-8.3, -4.1, -1.3], "optB88-vdW": [-3.9, -0.5, 1.8], "RPBE": [6.1, 7.7, 8.8], "range": [14.4, 11.8, 10.1], "range_without_RPBE": [5.0, 4.0, 3.5]}}, "in_rev-vdW-DF2": {"bonded": "Zn to 3 Ru; F to 1 Ru (×2)", "bonds_to_the_slab_Å": {"Zn1–Ru(s)": [2.48, 2.83, 2.83], "F2–Ru(s)": [2.13], "F3–Ru(s)": [2.13]}, "own_bonds_Å": {"Zn1–F2": 2.0, "Zn1–F3": 2.0}, "bader_charge_e": -0.62, "bader_charges_e": {"Zn1": 0.75, "F2": -0.68, "F3": -0.68}, "work_function_eV": {"clean": 5.3, "with_it": 5.3}, "d_band_centre_of_the_bonded_atoms_when_clean_eV": -1.46, "largest_move_of_a_slab_atom_Å": 0.07, "wavenumbers_cm-1": "52 79 89 128 171 229 268 370 372", "poses_and_their_eV_above_it_on_the_structures_mesh": [["Zn to 3 Ru; F to 1 Ru (×2)", 0.0], ["Zn to 3 Ru; F to 1 Ru (×2)", 0.02], ["Zn to 2 Ru; F to 1 Ru", 0.22], ["Zn to 3 Ru; F to 1 Ru", 0.22]], "structure_Å": "Zn1 0.00 0.00 2.15; F2 -0.44 1.95 2.15; F3 -1.91 -0.59 2.15; Ru(s) -1.76 -0.59 0.02; Ru(s) 1.05 -0.60 -0.01; Ru(s) -0.37 1.83 0.02"}, "run_times": ["a search for a fragment's poses with the learned potential PET-MAD (67 atoms): 395 s on 16 vCPUs (Intel Xeon).", "relaxations with a learned potential, and not DFT (67 atoms): 17 s on one shared H100.", "rev-vdW-DF2 relaxation of a slab, 6 runs (64 to 67 atoms): 29 to 147 s each on 16 vCPUs (AMD EPYC, Intel Xeon).", "rev-vdW-DF2 single point on a slab, with a search for lower electronic states, 3 runs (64 to 67 atoms): 16 to 310 s each on 16 vCPUs (AMD EPYC).", "r²SCAN+rVV10 single point on a slab, with a search for lower electronic states, 2 runs (64 to 67 atoms): 130 to 389 s each on 16 vCPUs (AMD EPYC, Intel Xeon).", "optB88-vdW single point on a slab, with a search for lower electronic states, 2 runs (64 to 67 atoms): 32 to 114 s each on 16 vCPUs (AMD EPYC, Intel Xeon).", "RPBE single point on a slab, with a search for lower electronic states, 2 runs (64 to 67 atoms): 24 to 58 s each on 16 vCPUs (AMD EPYC, Intel Xeon).", "rev-vdW-DF2 force constants of an adsorbate by finite differences in the DFT code (67 atoms): 206 s on 16 vCPUs (AMD EPYC)."]}